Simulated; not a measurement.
{"formula": "KClO3", "space_group": "P2_1/m", "property": "elastic stiffness", "method": {"name": "r²SCAN, from the stresses under strains of about 1% with the atoms relaxed, at 0 K", "program": "dft", "known_error": "In our tests of r²SCAN on semiconductors and insulators without moments, the bulk modulus was typically 6% from the measured one (167 crystals), and the shear modulus 4%, mostly too high (57)."}, "notes": ["The constants are the independent ones, in Voigt's notation, with x along a and y in the plane of a and b.", "The first three moduli are a polycrystal's, as Hill's means of Reuss's and Voigt's bounds, and they give the sound speeds and the Debye temperature. The hydrostatic bulk modulus is a single crystal's, in the limit of zero pressure. The minimum conductivity is Cahill's estimate of what vibrations alone would carry in the same solid fully disordered, at high temperature, and isn't the crystal's.", "An elastically stable crystal can still have unstable vibrations.", "The remaining notes are on the crystal's structure and ground state.", "The gap in r²SCAN is typically 20 to 30% too narrow, by our tests."], "structure": {"cell": {"a": 4.657, "b": 5.57, "c": 6.904, "beta": 107.95}, "sites": [["K", "2e", 0.1481, 0.25, 0.2896], ["Cl", "2e", 0.4469, 0.25, 0.8259], ["O", "2e", 0.7829, 0.25, 0.8808], ["O", "4f", 0.3385, 0.0351, 0.6949]], "relaxed_in": "r²SCAN", "starting_structure": "a measured one from the Crystallography Open Database"}, "values": {"bulk_modulus_GPa": 19.3, "shear_modulus_GPa": 10.4, "young_modulus_GPa": 26.4, "poisson_ratio": 0.27, "elastically_stable": true, "elastic_constants_GPa": {"C11": 36.5, "C12": 20.9, "C13": 10.3, "C22": 40.4, "C23": 6.7, "C33": 32.6, "C44": 7.0, "C55": 8.6, "C66": 17.5, "C15": 2.7, "C25": 0.7, "C35": 6.3, "C46": 1.9}, "density_g_per_cm3": 2.39, "hydrostatic_bulk_modulus_GPa": 17.9, "bulk_modulus_bounds_GPa": [17.9, 20.6], "shear_modulus_bounds_GPa": [9.4, 11.4], "universal_anisotropy_index": 1.2, "bulk_over_shear_modulus": 1.86, "young_moduli_along_x_y_z_GPa": [24.1, 28.3, 26.0], "linear_compressibilities_along_x_y_z_per_TPa": [13.5, 13.4, 28.7], "longitudinal_sound_speed_km_per_s": 3.72, "transverse_sound_speed_km_per_s": 2.08, "mean_sound_speed_km_per_s": 2.32, "debye_temperature_K": 268, "minimum_lattice_thermal_conductivity_W_per_m_K": 0.66}, "measured": ["Measured: density 2.32 g/cm³ (monoclinic).", "Measured: density 2.32 g/cm³ (monoclinic, specific gravity).", "Measured: density 2.3 g/cm³ (293 K, printed as specific gravity)."], "ground_state": {"method": "r²SCAN", "program": "dft", "energy_above_hull_meV_per_atom": 105, "magnetic_order": "none"}, "run_times": {"this_property": ["r²SCAN relaxation in a fixed cell for the elastic constants, 9 runs (10 atoms, 120 k-points): from 8 s (6 steps) to 17 s (8 steps) on 16 vCPUs (AMD EPYC), summing to 1.9 min."]}}